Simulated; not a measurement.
{"formula": "MgZr2", "space_group": "Cmcm", "property": "plasma frequency and Fermi velocity", "method": {"name": "r²SCAN", "program": "The DFT code and BoltzTraP2 26.3.1", "known_error": "In our tests on 28 metals, its plasma frequencies missed the measured ones by 13% in the median and were mostly too high, most of all in the magnets Fe and FeSn, at 1.7 and 2.6 times the measured."}, "notes": ["BoltzTraP2 interpolated the bands from 4485 irreducible k-points. The sums over the Fermi surface are at 300 K, without spin–orbit coupling. The plasma frequency is Drude's, unscreened. All electrons are taken to have one mean free path λ, which isn't calculated. Correlations that make electrons heavier are left out.", "These are the figures of the magnetic order that is given, and can change much with that order."], "caution": "The crystal's structure or ground state is in some doubt; see the notes after the results.", "structure": {"cell": {"a": 3.137, "b": 16.846, "c": 5.239}, "sites": [["Mg", "4c", 0, 0.0505, 0.25], ["Zr", "4c", 0, 0.3809, 0.25], ["Zr", "4c", 0, 0.7208, 0.25]], "relaxed_in": "r²SCAN", "starting_structure": "a calculated one from the Open Quantum Materials Database"}, "values": {"plasma_frequency_eV": 2.6, "rms_fermi_velocity_1e5_m_per_s": 2.96, "resistivity_times_mean_free_path_1e-16_ohm_m2": 23.6, "lowest_plasma_frequency_eV": 1.84, "highest_plasma_frequency_eV": 3.02, "resistivity_times_mean_free_path_along_best_axis_1e-16_ohm_m2": 18.2, "resistivity_times_mean_free_path_along_worst_axis_1e-16_ohm_m2": 47.6}, "ground_state": {"method": "r²SCAN", "program": "dft", "energy_above_hull_meV_per_atom": 41, "magnetic_order": "antiferromagnetic", "kind_of_order_is_decided_in_this_method": false}, "notes_on_the_results": {"notes": ["The plasma frequency is 3.02 eV along c, 2.79 along a and 1.84 along b, with a root mean square of 2.60. On their own k-mesh, these sums have 0.68 states per eV and atom at the Fermi level.", "The resistivity times λ is 18.2 × 10⁻¹⁶ Ω m² along c, 19.5 along a and 47.6 along b, with a harmonic mean of 23.6.", "The remaining notes are on the crystal's structure and ground state.", "Another structure of this formula, one built by analogy in space group I4/mmm, lies 28 meV per atom below the crystal.", "The magnetic order is undecided, since the lowest states are too close to rank with confidence. Only some starts reach its moments, and DFT often gives such a metal moments that the real one lacks, so this one's may not be real."]}, "run_times": {"this_property": ["r²SCAN single point with band energies, 13 runs (6 atoms, 864 k-points, spin-polarised): from 39 s (bands at 275 k-points) to 98 s (bands at 891 k-points) on 16 vCPUs (Intel Xeon), summing to 13 min.", "BoltzTraP2, band interpolation and Boltzmann transport, 4 runs (6 atoms, 10 bands): from 3 s (108 irreducible k-points) to 17 s (1,782 irreducible k-points) on 4 vCPUs (Intel Xeon), summing to 30 s.", "BoltzTraP2, band interpolation and Boltzmann transport (6 atoms, 10 bands, 4,485 irreducible k-points): 56 s on 32 vCPUs (Intel Xeon).", "Together these used 3.9 vCPU-hours."]}}